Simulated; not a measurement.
{"formula": "La2RhPt3P4", "space_group": "P-4m2", "property": "relaxed structure and formation energy", "method": {"name": "r²SCAN", "program": "dft", "known_error": "On compounds other than oxides and halides in our tests, it missed measured formation enthalpies by 0.06 eV per atom and volumes by 1.6% on average. Its competing phases and elements may have used any of our builds. Put on one zero, their energies agreed within 0.13 meV per atom in nine of ten, but about one magnetic run in fifty ended in another state."}, "notes": ["A learned potential took the relaxation's first steps, and DFT finished it. No distortion of lower symmetry was looked for, except any that an order of spins or orbitals brings, so the crystal may be unstable against one.", "The values with spin–orbit coupling rest on a further run, with no atom moved and the spins started along c. All the others leave it out.", "The hull is built from a list of measured and predicted phases of these elements, in the same method. Most of those were relaxed by a learned potential and then loosely by DFT, which in a few left the potential's cell as it was.", "In our tests the cohesive energies of 22 transition metals missed by 0.4 eV per atom on average, and a compound carries its elements' errors in proportion.", "The states at the Fermi level are averaged over about 0.1 eV.", "A label such as Pt1 counts that element's sites, in the structure's order.", "The formation energy is relative to double hcp La, fcc Rh, fcc Pt and black P (measured enthalpies usually start from red P or else from white P, which lies higher).", "Our list of phases has no other structure of this formula, so none was compared."], "caution": "Some of these results are doubtful; see the notes after them.", "structure": {"cell": {"a": 4.309, "c": 9.577}, "sites": [["La", "2g", 0, 0.5, 0.2523], ["Rh", "1a", 0, 0, 0], ["Pt", "1b", 0.5, 0.5, 0], ["Pt", "2g", 0, 0.5, 0.6137], ["P", "1c", 0.5, 0.5, 0.5], ["P", "1d", 0, 0, 0.5], ["P", "2g", 0, 0.5, 0.8695]], "relaxed_in": "r²SCAN", "before_relaxation": {"source": "a calculated one from the Alexandria database", "space_group": "P-4m2", "cell": {"a": 4.316, "c": 9.636}, "sites": [["La", "2g", 0, 0.5, 0.2528], ["Rh", "1a", 0, 0, 0], ["Pt", "1b", 0.5, 0.5, 0], ["Pt", "2g", 0, 0.5, 0.6155], ["P", "1c", 0.5, 0.5, 0.5], ["P", "1d", 0, 0, 0.5], ["P", "2g", 0, 0.5, 0.8692]]}}, "values": {"formation_energy_eV_per_atom": -1.151, "energy_above_hull_meV_per_atom": 101, "cohesive_energy_eV_per_atom": 5.54, "band_gap_eV": 0.0, "states_at_fermi_level_per_eV_per_atom": 0.34, "unenhanced_sommerfeld_coefficient_mJ_per_K2_per_mol_of_atoms": 0.81, "density_g_per_cm3": 10.18, "volume_Å3_per_atom": 17.78, "magnetic_order": "antiferromagnetic", "kind_of_order_is_decided_in_this_method": false, "net_moment_μB_per_formula_unit": 0.0, "formation_energy_with_spin_orbit_eV_per_atom": -1.142, "band_gap_with_spin_orbit_eV": 0.0, "states_at_fermi_level_with_spin_orbit_per_eV_per_atom": 0.39, "dimensions_of_bonding": 3, "is_polar": false, "nearest_neighbours_Å": {"Pt–P": 2.41, "Rh–P": 2.49, "La–P": 3.2}, "neighbours": {"La": "8 P (4 at 3.20 and 4 at 3.26 Å), 2 Rh at 3.24 Å and 7 Pt (2 at 3.24, 4 at 3.31 and 1 at 3.46 Å) [1 more P at 3.67 Å]", "Rh": "4 P at 2.49 Å, 4 Pt at 3.05 Å and 4 La at 3.24 Å [RhP₄ tetrahedron, angles 105 to 120°]", "Pt1": "4 P at 2.49 Å, 4 Rh at 3.05 Å and 4 La at 3.24 Å [PtP₄ tetrahedron, angles 105 to 120°]", "Pt2": "5 P (4 at 2.41 and 1 at 2.45 Å) and 5 La (4 at 3.31 and 1 at 3.46 Å) [distorted PtP₅ square pyramid]", "P1 and P2": "4 Pt at 2.41 Å and 4 La at 3.20 Å", "P3": "3 Pt (1 at 2.45 and 2 at 2.49 Å), 2 Rh at 2.49 Å and 4 La at 3.26 Å"}, "shortest_distances_of_other_pairs_Å": {"Pt–Pt": 3.75}, "lowest_mixture_of_other_formulas": [{"formula": "LaPtP", "space_group": "P6_3/mmc", "share_of_atoms": 0.5, "formation_energy_eV_per_atom": -1.553, "structure_is_from": "the Materials Project"}, {"formula": "PtP2", "space_group": "Pa-3", "share_of_atoms": 0.2, "formation_energy_eV_per_atom": -0.794, "structure_is_from": "the Materials Project"}, {"formula": "Rh2P", "space_group": "Fm-3m", "share_of_atoms": 0.15, "formation_energy_eV_per_atom": -0.844, "structure_is_from": "the Materials Project"}, {"formula": "La2Pt4P3", "space_group": "I-4m2", "share_of_atoms": 0.15, "formation_energy_eV_per_atom": -1.27, "structure_is_by_analogy": true}], "energy_above_that_mixture_meV_per_atom": 101}, "notes_on_the_results": {"notes": ["Through its 8 P, La shares faces with 4 La and 5 Pt, edges with 4 La, 2 Rh and 2 Pt, and corners with 4 La, 4 Rh and 8 Pt. Through its 4 P, Rh shares edges with 4 La and 4 Pt, and corners with 8 La, 4 Rh (Rh–P–Rh 120°) and 4 Pt. Through its 4 P, Pt1 shares edges with 4 La and 4 Rh, and corners with 8 La and 8 Pt (Pt–P–Pt 120°). Through its 5 P, Pt2 shares faces with 5 La, edges with 4 Pt, and corners with 4 La, 2 Rh and 6 Pt (Pt–P–Pt 120 to 126°).", "The magnetic order is undecided, since the lowest states are too close to rank with confidence. Only some starts reach its moments, and DFT often gives such a metal moments that the real one lacks, so this one's may not be real.", "The moments vanish in a run with spin–orbit coupling, so the magnetic order that is given may exist only without it."]}, "run_times": {"relaxation_and_ground_state": ["The learned potential PET-MAD, first guess at the structure, which DFT may not use (10 atoms): 13 s on 4 vCPUs (AMD EPYC).", "r²SCAN single point, 11 runs: from 8 s (10 atoms, 200 k-points, light settings) to 28 s (10 atoms, 192 k-points, spin-polarised, light settings) on 4 vCPUs, summing to 2.8 min.", "r²SCAN single point, 5 runs (20 atoms, spin-polarised): from 18 s (100 k-points, light settings) to 34 s (256 k-points) on 16 vCPUs, summing to 1.9 min.", "r²SCAN relaxation (10 atoms, 216 k-points, 6 steps): 21 s on 4 vCPUs (AMD EPYC).", "r²SCAN relaxation, 3 runs: from 9 s (10 atoms, 512 k-points, 4 steps) to 94 s (20 atoms, 256 k-points, spin-polarised, 4 steps) on 16 vCPUs (AMD EPYC), summing to 2.0 min.", "r²SCAN single point with band energies (20 atoms, 256 k-points, bands at 138 k-points, spin-polarised): 92 s on 16 vCPUs (AMD EPYC).", "r²SCAN single point with density of states (20 atoms, 72 k-points, 576-point k-mesh for the density of states, spin-polarised): 61 s on 16 vCPUs (AMD EPYC).", "r²SCAN+SOC single point with density of states, 2 runs (20 atoms, 72 k-points, 576-point k-mesh for the density of states): 2.5 min each on 16 vCPUs (AMD EPYC).", "r²SCAN+SOC single point with density of states (20 atoms, 72 k-points, 576-point k-mesh for the density of states): 12 min on 32 vCPUs (AMD EPYC).", "Together these used 9.6 vCPU-hours."]}}